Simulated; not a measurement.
{"defect": "interstitial O", "place": "2.5 Å into the amorphous HfO₂ from interface 1, amorphous InGa₃Zn₂O₈ under amorphous HfO₂", "stack": "amorphous HfO₂ on amorphous InGa₃Zn₂O₈", "series": ["interstitial O beside site 193 in a stack of amorphous HfO₂ on amorphous InGa₃Zn₂O₈, and in stacks made from the same glass, by the channel's share of In among In and Ga", "interstitial O in a stack of amorphous HfO₂ on amorphous InGa₃Zn₂O₈, by its depth at interface 1, amorphous InGa₃Zn₂O₈ under amorphous HfO₂"], "model": "The clean cell has 260 atoms and is 11.0 × 11.0 Å in the plane. It repeats 14 Å of amorphous InGa₃Zn₂O₈ and 12 Å of amorphous HfO₂, with no vacuum. The periodic stack has 14 Å of amorphous InGa₃Zn₂O₈ and 12 Å of amorphous HfO₂, with two abrupt interfaces and no hydrogen. Both glasses were melted and quenched together, with walls to keep their cations from mixing, on the learned potential NEP89, and then annealed on the learned potential PET-MAD, while a restraint kept the layers from polarising along the normal. This one was chosen from 8 that r²SCAN relaxed, by their energies, gaps, built-in fields and odd coordinations. It was quenched as InGaZnO₄, and Ga then replaced half of the In, evenly in depth and on the sites with fewer neighbours. r²SCAN aged it by keeping whichever of 601 local disturbances lowered it, and relaxed its atoms and its period at a fixed area. The glass rearranged on that replacement, with atoms moving by up to 2.3 Å, so a site may have other neighbours than in the InGaZnO₄ stack. It is one model of many possible local structures.", "method": "Plane-wave PAW DFT in our DFT code, with waves that fade out about a cutoff of 510 eV and end at 561, the one k-point (¼, ¼, ¼) and 0.01 eV of Gaussian smearing. The meta-GGA r²SCAN and the screened hybrid HSE06 each relaxed all the atoms, at a fixed lattice. The learned potential PET-MAD, which knows no charge, relaxed 122 starts near this site and proposed 32 forms. Rough neutral single points, and then the relaxed states' orbitals, suggested which charges could be stable with the Fermi level between about 0.3 and 4.5 eV on HSE06's scale below. No charge past ±4 was tried, nor past ±2 in a cell that differs from the clean one only by an O atom or an added H. r²SCAN relaxed the likeliest forms, and some that were built by rule, with the charge +2, +1, 0, −1 or −2. In each charge that it held, it also relaxed any new form among the lowest two that another learned potential found from those forms and 32 or more distortions. That search had two rounds, whose starts and forms are counted together, repeats included. The second had more and other distortions, and handed up to twice as many forms to r²SCAN. HSE06 relaxed the lowest of them and further starts, with the charge +2, +1, 0, −1 or −2. Each charge's lowest state was then solved again, in every functional, with a free spin and a search for lower electronic states. A charge counts only if it stays at the defect. Its periodic images are removed by this study's own solution of Komsa and Pasquarello's model, with a Gaussian charge and a fitted dipole between layers of calculated permittivity, lined up at the far atoms. As a check, HSE06 relaxed each state again in a cell of twice the area, without that search. A layer's band edges are calculated apart, in the same functional on a k-mesh, and lined up by the potential at its inner atoms. They are the bulk material's, and lack a thin layer's confinement, though a monolayer's are those of the lone sheet. A crystal's have r²SCAN's shift from spin–orbit coupling, which nothing else has, and a glass's lie in the tails of its bands. No energy has vibrations or temperature.", "known_errors": "Against 10 measured levels of dangling bonds at Si and SiC under SiO₂, HSE06 was 0.58 eV off on average (28% of the gap). That failed our check, as it did no better between like cases than predicting no change. On Si its +1/0 levels were on average 0.31 eV too low (28%), and its 0/−1 levels 0.13 eV too high (12%). On SiC those of a C adatom over a second-layer C, which may not be the measured centre, were 2.01 eV too high (62%). Against 46 measured levels of main-group defects in bulk crystals, placed in the middle of such stacks' channels, HSE06 gave a value for 43, and was 0.13 eV off on average (7% of the gap). That missed our marks, but beat predicting no change between like cases. Against 24 measured levels of transition metals placed likewise, HSE06 was 0.18 eV off on average (13% of the gap). That passed our check. Against 9 measured levels in insulators, which are less surely assigned, HSE06 gave a value for 7, and was 0.54 eV off on average (8% of the insulator's calculated gap), mostly too low. That missed our marks, but beat predicting no change between like cases. Against 36 measured valence offsets at insulators, HSE06 was 0.73 eV off on average (36% of their size), mostly too low. That missed our marks, but beat predicting no change between like cases. HSE06's isotropic hyperfine couplings were a median of 22% from 9 measured ones. That missed our marks, but beat predicting no change between like cases. A 4×4 k-mesh moved r²SCAN's formation energies of seven defects by up to 0.03 eV (about 1%) in a stack on Si that is 12 Å wide, and a Si vacancy's by 0.18 eV (about 5%) in one of 11 Å. The search for forms had one round unless the method says two, and it can miss a lower one, above all in a glass. After one round, a harder search put some charge over 0.1 eV lower in r²SCAN in 18 of 70 random defects, by 0.55 eV on average (19% of those formation energies) and up to 1.3. After two, a third round did so in 8 of 50 others, by 0.47 eV on average (23% of those formation energies) and up to 1.0. A state with fewer than two unpaired electrons had our DFT code's light search for lower electronic states, and its standard one lowered none of 180 such states. In 139 defects, VASP's r²SCAN levels on the same structures differed by 0.02 eV on average (0.8% of the first layer's HSE06 gap).", "notes": ["In HSE06's charge −2 the stack has rebonded well beyond the defect, and an atom over 5 Å away has moved by over 1 Å. Its energy and levels include that rearrangement.", "In HSE06's charge +2 two separate pairs of anions have bonded to each other (O88–O252 and O248–O261). A neutral interstitial makes one such peroxide, and the second takes the two holes. A level that makes it may be the stack's own, and the search reaches it beside only some defects.", "In HSE06's charge +1, 0, −1 and −2 the added atom has pushed one of the stack's own over 2 Å away. The place given is the added atom's, and the trap may lie several Å from it.", "The defect may have further levels in its own layer's wider gap, since a charge whose orbital lies in the bands of amorphous InGa₃Zn₂O₈ can't be kept on it here.", "A level within about 1 eV of an edge of amorphous HfO₂ may be that of a carrier which the glass traps by itself, beside the defect.", "In charge +2 it lies 4.1 Å into the amorphous HfO₂ from interface 1, amorphous InGa₃Zn₂O₈ under amorphous HfO₂.", "In HSE06 the valence band of amorphous HfO₂ reaches into the gap of amorphous InGa₃Zn₂O₈, to 0.54 eV, so a level or a Fermi level under that lies in that band.", "In the cell of twice the area, the stack rearranged far from the defect in charge −2, so that gives no check."], "conventions": "Edges, levels and orbitals count from each functional's own valence edge of amorphous InGa₃Zn₂O₈, where that layer comes nearest to the defect. A formation energy has the Fermi level there, and exchanges atoms with O₂ molecules. Atoms keep their numbers in the clean stack. The near atoms' places count from the defect's centre, with z across the layers. Each is at its periodic image nearest that, so a bond may cross the cell's edge. An IAO charge is an atom's charge in our DFT code's intrinsic atomic orbitals. A distortion includes any shift of whole layers against each other, which so small a cell can exaggerate.", "band_edges_eV": {"HSE06": {"amorphous InGa₃Zn₂O₈": {"valence": 0.0, "conduction": 2.86}, "amorphous HfO₂": {"valence": 0.54, "conduction": 6.1}}, "HISS": {"amorphous InGa₃Zn₂O₈": {"valence": 0.0, "conduction": 3.81}, "amorphous HfO₂": {"valence": 0.58, "conduction": 6.94}}, "TASK": {"amorphous InGa₃Zn₂O₈": {"valence": 0.0, "conduction": 2.71}, "amorphous HfO₂": {"valence": 0.4, "conduction": 5.72}}, "r²SCAN": {"amorphous InGa₃Zn₂O₈": {"valence": 0.0, "conduction": 1.71}, "amorphous HfO₂": {"valence": 0.43, "conduction": 4.87}}}, "lowest held charges as the Fermi level rises through the gap of amorphous InGa₃Zn₂O₈": {"HSE06": ["+2", "0", "−2"], "HISS": ["+2", "0", "−2"], "TASK": ["+2", "0", "−2"], "r²SCAN": ["+2", "+1", "0", "−2"]}, "charge_transition_levels": [{"charges": "+2/+1", "eV": {"HSE06": 1.47, "HISS": 1.99, "TASK": 0.54, "r²SCAN": 0.35}, "against amorphous InGa₃Zn₂O₈": {"in the gap": ["HSE06", "HISS", "TASK", "r²SCAN"]}, "in_HSE06": {"both_charges_can_be_the_lowest": false, "mass_weighted_distortion_angstrom_root_u": 20.7, "note": "The two charges differ in their bonds, so the distortion and any relaxation energy include that rebonding, which may have a barrier.", "from the edges of amorphous InGa₃Zn₂O₈, eV": {"over_valence": 1.47, "under_conduction": 1.39}, "from the edges of amorphous HfO₂, eV": {"over_valence": 0.93, "under_conduction": 4.63}, "eV in a cell of twice the area": 1.66}}, {"charges": "+2/0", "eV": {"HSE06": 1.28, "HISS": 1.74, "TASK": 0.37, "r²SCAN": 0.36}, "against amorphous InGa₃Zn₂O₈": {"in the gap": ["HSE06", "HISS", "TASK", "r²SCAN"]}, "in_HSE06": {"both_charges_can_be_the_lowest": true, "mass_weighted_distortion_angstrom_root_u": 20.5, "note": "The two charges differ in their bonds, so the distortion and any relaxation energy include that rebonding, which may have a barrier.", "from the edges of amorphous InGa₃Zn₂O₈, eV": {"over_valence": 1.28, "under_conduction": 1.58}, "from the edges of amorphous HfO₂, eV": {"over_valence": 0.74, "under_conduction": 4.81}, "eV in a cell of twice the area": 1.35}}, {"charges": "+1/0", "eV": {"HSE06": 1.1, "HISS": 1.49, "TASK": 0.21, "r²SCAN": 0.36}, "against amorphous InGa₃Zn₂O₈": {"in the gap": ["HSE06", "HISS", "TASK", "r²SCAN"]}, "in_HSE06": {"both_charges_can_be_the_lowest": false, "mass_weighted_distortion_angstrom_root_u": 4.4, "from the edges of amorphous InGa₃Zn₂O₈, eV": {"over_valence": 1.1, "under_conduction": 1.76}, "from the edges of amorphous HfO₂, eV": {"over_valence": 0.56, "under_conduction": 5.0}, "at the fixed atoms of charge +1": {"vertical_level_eV": 2.65, "relaxation_energy_eV": 1.55}, "eV in a cell of twice the area": 1.04}}, {"charges": "0/−1", "eV": {"HSE06": 2.83, "HISS": 3.47, "TASK": 1.82, "r²SCAN": 1.7}, "against amorphous InGa₃Zn₂O₈": {"in the gap": ["HSE06", "HISS", "TASK", "r²SCAN"]}, "in_HSE06": {"both_charges_can_be_the_lowest": false, "mass_weighted_distortion_angstrom_root_u": 10.1, "note": "The two charges differ in their bonds, so the distortion and any relaxation energy include that rebonding, which may have a barrier.", "from the edges of amorphous InGa₃Zn₂O₈, eV": {"over_valence": 2.83, "under_conduction": 0.03}, "from the edges of amorphous HfO₂, eV": {"over_valence": 2.29, "under_conduction": 3.27}, "eV in a cell of twice the area": 2.78}}, {"charges": "0/−2", "eV": {"HSE06": 2.43, "HISS": 2.97, "TASK": 1.48, "r²SCAN": 1.49}, "against amorphous InGa₃Zn₂O₈": {"in the gap": ["HSE06", "HISS", "TASK", "r²SCAN"]}, "in_HSE06": {"both_charges_can_be_the_lowest": true, "note": "The two charges differ in their bonds, so the distortion and any relaxation energy include that rebonding, which may have a barrier.", "from the edges of amorphous InGa₃Zn₂O₈, eV": {"over_valence": 2.43, "under_conduction": 0.43}, "from the edges of amorphous HfO₂, eV": {"over_valence": 1.89, "under_conduction": 3.67}}}, {"charges": "−1/−2", "eV": {"HSE06": 2.03, "HISS": 2.47, "TASK": 1.14, "r²SCAN": 1.29}, "against amorphous InGa₃Zn₂O₈": {"in the gap": ["HSE06", "HISS", "TASK", "r²SCAN"]}, "in_HSE06": {"both_charges_can_be_the_lowest": false, "note": "The two charges differ in their bonds, so the distortion and any relaxation energy include that rebonding, which may have a barrier.", "from the edges of amorphous InGa₃Zn₂O₈, eV": {"over_valence": 2.03, "under_conduction": 0.83}, "from the edges of amorphous HfO₂, eV": {"over_valence": 1.49, "under_conduction": 4.07}, "at the fixed atoms of charge −1": {"vertical_level_eV": 3.93, "relaxation_energy_eV": 1.9}}}], "U = E(q+1) + E(q−1) − 2E(q), in eV, by q": {"+1": {"HSE06": -0.37, "HISS": -0.51, "TASK": -0.33, "r²SCAN": 0.01}, "0": {"HSE06": 1.73, "HISS": 1.99, "TASK": 1.61, "r²SCAN": 1.34}, "−1": {"HSE06": -0.8, "HISS": -1.0, "TASK": -0.68, "r²SCAN": -0.41}}, "charge_states": [{"charge": "+2", "formation_energy_eV": {"HSE06": -1.61, "HISS": -2.59, "r²SCAN": 0.05}, "in_HSE06": {"net_spin_moment_mu_B": 0, "atoms": [{"atom": "O261", "bonds_angstrom": {"O248": 1.459, "Hf164": 2.122, "Hf168": 2.384}, "bond_angles_degrees": [66.9, 75.7, 117.5], "iao_charge": -0.45}, {"atom": "O88", "bonds_angstrom": {"O252": 1.425, "Hf163": 2.173, "Hf178": 2.295}, "bond_angles_degrees": [102.7, 106.0, 114.8], "iao_charge": -0.45, "iao_charge_in_the_clean_stack": -0.76}, {"atom": "Hf164", "bonds_angstrom": {"O198": 1.958, "O221": 1.971, "O261": 2.122, "O201": 2.174, "O117": 2.207, "O248": 2.258}, "iao_charge": 1.58, "iao_charge_in_the_clean_stack": 1.61}, {"atom": "Hf160", "bonds_angstrom": {"O246": 2.053, "O214": 2.063, "O226": 2.111, "O243": 2.112, "O217": 2.153, "O241": 2.2}, "iao_charge": 1.58, "iao_charge_in_the_clean_stack": 1.58}, {"atom": "O232", "bonds_angstrom": {"Hf172": 2.028, "Hf163": 2.259, "Hf177": 2.28}, "bond_angles_degrees": [94.3, 94.5, 161.2], "iao_charge": -0.82, "iao_charge_in_the_clean_stack": -0.82}, {"atom": "Hf163", "bonds_angstrom": {"O202": 2.001, "O223": 2.067, "O127": 2.091, "O97": 2.097, "O88": 2.173, "O194": 2.206, "O232": 2.259}, "iao_charge": 1.47, "iao_charge_in_the_clean_stack": 1.51}, {"atom": "O252", "bonds_angstrom": {"O88": 1.425, "Hf170": 2.143, "Hf177": 2.175}, "bond_angles_degrees": [99.4, 113.0, 125.0], "iao_charge": -0.4, "iao_charge_in_the_clean_stack": -0.75}], "new_bonds_angstrom": {"O88–O252": 1.43, "Hf164–O261": 2.12, "Hf168–O261": 2.38, "Hf178–O242": 2.39, "O248–O261": 1.46}, "broken_bonds_angstrom": {"O88–Hf164": 3.39, "Hf160–O232": 2.85, "Hf163–O252": 2.91}, "largest_move_of_a_host_atom_angstrom": {"within 5 Å": 1.31, "beyond": 0.58}, "included_correction_for_periodic_images_eV": 0.21, "near_atoms_angstrom": {"O73": [-0.03, 0.18, -0.08], "Zn57": [0.97, -0.42, -1.65], "Hf168": [1.13, 0.6, 1.57], "Hf146": [-1.84, 1.01, 0.23], "O261": [0.66, -1.74, 1.58], "O239": [-0.55, 1.75, 1.81], "O85": [-0.37, 0.33, -2.82], "O248": [0.08, -1.04, 2.72], "O193": [2.1, -1.98, -0.64], "O198": [-2.53, -0.77, 1.35], "O190": [2.99, 0.24, 0.53], "Hf164": [-1.38, -2.33, 1.58], "O117": [-0.55, -3.09, -0.31], "O84": [-3.05, 0.03, -1.19], "O72": [0.92, 2.74, -1.56], "O229": [-1.88, 2.74, -0.89], "O64": [-3.09, 1.76, 1.75], "Hf178": [1.33, -3.95, -0.45], "Hf170": [1.85, 3.87, -0.18], "O127": [2.89, -2.12, 2.88], "O97": [2.92, -3.63, 0.93], "O201": [-2.66, -3.94, 0.88], "O221": [-1.88, -3.25, 3.26], "O252": [0.94, 4.66, 1.59], "Hf177": [2.07, 3.55, 3.09], "O88": [0.8, -4.92, 1.56], "O202": [0.86, -3.34, 3.98], "Hf163": [2.34, -4.14, 2.88], "O214": [5.1, 2.31, 1.7], "O241": [3.76, 2.91, 3.99], "O217": [-4.72, 1.53, 3.93], "O246": [-3.36, 4.01, 3.86], "O232": [3.57, 5.06, 2.28], "Hf172": [4.74, -4.9, 0.99], "O194": [1.86, 5.22, 4.28], "O223": [3.85, -4.01, 4.3], "Hf160": [-5.25, 3.51, 3.25], "O243": [-4.7, 5.01, 1.88], "O226": [5.36, 4.69, 4.96]}}, "change of HSE06's formation energy in a cell of twice the area, eV": -0.13, "higher_forms_without_the_electronic_search": {"r²SCAN": [{"eV_higher": 0.3, "net_spin_moment_mu_B": 0, "new_bonds_angstrom": {"O88–O261": 1.47, "Hf164–O261": 2.2, "Hf178–O242": 2.47, "O248–O261": 1.46}}, {"eV_higher": 0.93, "net_spin_moment_mu_B": 0, "new_bonds_angstrom": {"Zn57–O261": 2.01, "O64–Hf173": 2.19, "O89–Hf174": 2.21, "Hf178–O261": 2.18, "O193–O261": 1.42}, "broken_bonds_angstrom": {"Zn57–O193": 2.92, "O64–Hf180": 2.95, "O89–Hf173": 2.85, "O97–Hf178": 3.18, "O109–Hf147": 2.91}}]}}, {"charge": "+1", "formation_energy_eV": {"HSE06": -0.14, "HISS": -0.6, "r²SCAN": 0.4}, "in_HSE06": {"net_spin_moment_mu_B": 1, "atoms": [{"atom": "O261", "bonds_angstrom": {"Zn57": 1.959, "Hf146": 2.001, "Hf168": 2.096}, "bond_angles_degrees": [113.0, 116.7, 124.4], "iao_charge": -0.91}, {"atom": "O64", "bonds_angstrom": {"Hf159": 2.121, "Hf146": 2.142, "Hf180": 2.43}, "bond_angles_degrees": [111.5, 114.8, 132.0], "iao_charge": -0.6, "iao_charge_in_the_clean_stack": -0.82}, {"atom": "O198", "bonds_angstrom": {"Hf146": 2.196, "Hf164": 2.259, "Hf159": 2.274}, "bond_angles_degrees": [104.1, 115.6, 139.5], "iao_charge": -0.68, "iao_charge_in_the_clean_stack": -0.82}, {"atom": "Zn57", "bonds_angstrom": {"O85": 1.929, "O261": 1.959, "O237": 1.977, "O193": 2.291}, "bond_angles_degrees": [79.1, 88.3, 92.2, 108.5, 150.1, 160.6], "iao_charge": 1.52, "iao_charge_in_the_clean_stack": 1.52}, {"atom": "O73", "bonds_angstrom": {"O239": 1.435, "Hf168": 2.07, "Hf177": 2.285, "Hf170": 2.452}, "bond_angles_degrees": [82.4, 83.5, 100.2, 118.5, 123.4, 144.4], "iao_charge": -0.39, "iao_charge_in_the_clean_stack": -0.92}, {"atom": "Hf146", "bonds_angstrom": {"O261": 2.001, "O84": 2.022, "O229": 2.043, "O64": 2.142, "O198": 2.196, "O239": 2.31}, "iao_charge": 1.58, "iao_charge_in_the_clean_stack": 1.57}, {"atom": "O120", "bonds_angstrom": {"Hf168": 2.006, "Hf154": 2.159, "Hf177": 2.345}, "bond_angles_degrees": [95.5, 100.1, 145.9], "iao_charge": -0.8, "iao_charge_in_the_clean_stack": -0.8}, {"atom": "Hf153", "bonds_angstrom": {"O135": 2.035, "O202": 2.043, "O184": 2.1, "O127": 2.101, "O71": 2.111, "O248": 2.201}, "iao_charge": 1.57, "iao_charge_in_the_clean_stack": 1.58}], "new_bonds_angstrom": {"Zn57–O261": 1.96, "O73–Hf170": 2.45, "O73–Hf177": 2.28, "O73–O239": 1.43, "O120–Hf177": 2.34, "Hf146–O261": 2.0, "Hf168–O261": 2.1, "Hf171–O255": 2.09, "Hf178–O242": 2.65}, "broken_bonds_angstrom": {"Zn57–O73": 4.13, "O73–Hf146": 3.25, "O120–Hf153": 2.83, "Hf168–O255": 3.03}, "largest_move_of_a_host_atom_angstrom": {"within 5 Å": 2.87, "beyond": 0.46}, "hirshfeld_spins": {"O64": 0.49, "O198": 0.44}, "hyperfine_couplings_MHz": [{"atom": "O64", "isotope": "O-17", "isotropic": -45.3, "principal_values": [-215.4, 39.1, 40.3]}, {"atom": "O198", "isotope": "O-17", "isotropic": -55.8, "principal_values": [-205.0, 18.6, 18.9]}, {"atom": "Hf146", "isotope": "Hf-177", "isotropic": -27.7, "principal_values": [-29.0, -27.5, -26.6]}, {"atom": "O139", "isotope": "O-17", "isotropic": -3.6, "principal_values": [-12.7, 0.9, 1.0]}], "localised_orbitals": [{"eV": 2.31, "spin": "down", "filling": 0.0, "share_on_the_near_atoms": 0.89, "largest_shares": {"O64": 0.44, "O198": 0.4}}], "included_correction_for_periodic_images_eV": 0.02, "near_atoms_angstrom": {"O261": [0.02, 0.01, -0.03], "Hf146": [-1.76, 0.92, 0.06], "Zn57": [0.96, -0.43, -1.69], "Hf168": [1.33, 0.35, 1.58], "O239": [-0.46, 1.88, 1.71], "O248": [0.29, -1.12, 2.56], "O85": [-0.43, 0.36, -2.77], "O73": [0.85, 2.35, 1.37], "O198": [-2.44, -0.69, 1.39], "O117": [-0.54, -2.86, -0.54], "O193": [2.17, -1.98, -0.51], "Hf164": [-1.02, -2.42, 1.64], "O190": [3.06, 0.19, 0.55], "O84": [-3.04, 0.02, -1.22], "O72": [1.07, 2.77, -1.48], "O229": [-1.78, 2.73, -0.9], "O64": [-2.73, 1.47, 1.88], "O237": [2.63, -0.49, -2.75], "O120": [2.22, 0.92, 3.28], "O127": [2.76, -2.02, 2.73], "Hf170": [2.1, 3.88, -0.08], "Hf180": [-1.54, 3.1, 3.23], "Hf153": [1.49, -1.59, 4.35], "Hf159": [-4.34, 0.15, 2.34], "Hf177": [2.15, 3.25, 3.01], "O135": [0.19, -0.26, 5.17], "O202": [0.93, -3.54, 4.11], "Hf154": [4.05, 0.91, 4.44], "O71": [3.39, -1.09, 5.11], "O184": [1.13, -2.29, 6.29]}}, "change of HSE06's formation energy in a cell of twice the area, eV": 0.06, "higher_forms_without_the_electronic_search": {"HSE06": [{"eV_higher": 0.07, "net_spin_moment_mu_B": 1, "new_bonds_angstrom": {"Zn57–O261": 1.98, "O64–O239": 1.47, "O73–Hf170": 2.21, "O73–Hf177": 2.21, "Hf146–O261": 1.99, "Hf168–O261": 2.07, "Hf171–O255": 2.21}, "broken_bonds_angstrom": {"Zn57–O73": 4.16, "O73–Hf146": 3.61, "Hf168–O239": 3.19, "Hf168–O255": 2.94}}], "r²SCAN": [{"eV_higher": 0.1, "net_spin_moment_mu_B": 1, "new_bonds_angstrom": {"Zn57–O261": 1.97, "O64–O239": 1.51, "O73–Hf170": 2.21, "O73–Hf177": 2.21, "Hf146–O261": 1.98, "Hf168–O261": 2.08, "Hf171–O255": 2.19}, "broken_bonds_angstrom": {"Zn57–O73": 4.15, "O73–Hf146": 3.57, "Hf168–O239": 3.05, "Hf168–O255": 3.0}}, {"eV_higher": 0.14, "net_spin_moment_mu_B": 1, "new_bonds_angstrom": {"Hf164–O261": 2.2, "Hf168–O261": 2.22, "O248–O261": 1.35}, "broken_bonds_angstrom": {"Hf168–O248": 2.9}}, {"eV_higher": 0.71, "net_spin_moment_mu_B": 1, "new_bonds_angstrom": {"O73–O261": 1.44, "Hf164–O261": 2.26, "Hf168–O261": 2.13}}]}}, {"charge": "0", "formation_energy_eV": {"HSE06": 0.96, "HISS": 0.88, "r²SCAN": 0.76}, "in_HSE06": {"net_spin_moment_mu_B": 0, "atoms": [{"atom": "O261", "bonds_angstrom": {"Zn57": 1.958, "Hf146": 2.026, "Hf168": 2.083}, "bond_angles_degrees": [111.7, 115.2, 127.8], "iao_charge": -0.92}, {"atom": "Zn57", "bonds_angstrom": {"O85": 1.921, "O261": 1.958, "O237": 1.994, "O193": 2.283}, "bond_angles_degrees": [78.9, 88.4, 94.3, 106.5, 151.2, 159.8], "iao_charge": 1.52, "iao_charge_in_the_clean_stack": 1.52}, {"atom": "O73", "bonds_angstrom": {"O239": 1.433, "Hf168": 2.074, "Hf177": 2.28, "Hf170": 2.461}, "bond_angles_degrees": [82.6, 83.4, 100.9, 117.4, 124.1, 144.1], "iao_charge": -0.39, "iao_charge_in_the_clean_stack": -0.92}, {"atom": "Hf146", "bonds_angstrom": {"O261": 2.026, "O84": 2.055, "O64": 2.1, "O229": 2.117, "O198": 2.132, "O239": 2.254}, "iao_charge": 1.57, "iao_charge_in_the_clean_stack": 1.57}, {"atom": "Hf168", "bonds_angstrom": {"O120": 2.012, "O190": 2.032, "O248": 2.04, "O73": 2.074, "O261": 2.083}, "iao_charge": 1.54, "iao_charge_in_the_clean_stack": 1.54}, {"atom": "O255", "bonds_angstrom": {"Hf170": 2.022, "Hf171": 2.091, "Hf177": 2.137}, "bond_angles_degrees": [98.7, 108.2, 153.1], "iao_charge": -0.75, "iao_charge_in_the_clean_stack": -0.76}], "new_bonds_angstrom": {"Zn57–O261": 1.96, "O73–Hf170": 2.46, "O73–Hf177": 2.28, "O73–O239": 1.43, "O120–Hf177": 2.35, "Hf146–O261": 2.03, "Hf168–O261": 2.08, "Hf171–O255": 2.09}, "broken_bonds_angstrom": {"Zn57–O73": 4.08, "O73–Hf146": 3.24, "Hf168–O255": 3.04}, "largest_move_of_a_host_atom_angstrom": {"within 5 Å": 2.85, "beyond": 0.41}, "included_correction_for_periodic_images_eV": -0.01, "near_atoms_angstrom": {"O261": [0.0, 0.0, 0.0], "Zn57": [0.95, -0.42, -1.66], "Hf146": [-1.82, 0.88, 0.2], "Hf168": [1.32, 0.31, 1.58], "O239": [-0.46, 1.86, 1.72], "O73": [0.85, 2.32, 1.36], "O248": [0.27, -1.12, 2.58], "O85": [-0.4, 0.34, -2.8], "O198": [-2.47, -0.83, 1.31], "O193": [2.15, -1.98, -0.5], "O117": [-0.58, -2.88, -0.56], "Hf164": [-1.12, -2.36, 1.63], "O190": [3.06, 0.18, 0.54], "O84": [-3.06, 0.07, -1.22], "O72": [1.06, 2.75, -1.48], "O229": [-1.79, 2.71, -0.86], "O64": [-2.78, 1.63, 1.91], "O237": [2.62, -0.5, -2.74], "O120": [2.22, 0.91, 3.28], "O255": [3.13, 2.72, 1.21], "Hf170": [2.09, 3.88, -0.08], "Hf171": [4.6, 1.7, 0.12], "Hf177": [2.12, 3.24, 3.01]}}, "change of HSE06's formation energy in a cell of twice the area, eV": 0.0, "higher_forms_without_the_electronic_search": {"r²SCAN": [{"eV_higher": 0.21, "net_spin_moment_mu_B": 0, "new_bonds_angstrom": {"Zn57–O261": 2.02, "O73–Hf170": 2.42, "O73–O239": 1.47, "Hf146–O261": 2.04, "Hf164–O261": 2.59, "Hf168–O261": 2.15, "Hf171–O255": 2.35, "Hf177–O239": 2.32, "Hf178–O242": 2.41}, "broken_bonds_angstrom": {"Zn57–O73": 3.78, "Hf146–O239": 3.16}}, {"eV_higher": 0.33, "net_spin_moment_mu_B": 0, "new_bonds_angstrom": {"Zn57–O261": 1.97, "O64–O239": 1.51, "O73–Hf170": 2.18, "O73–Hf177": 2.17, "O120–Hf177": 2.38, "Hf146–O261": 1.97, "Hf168–O261": 2.1, "Hf171–O255": 2.03}, "broken_bonds_angstrom": {"Zn57–O73": 4.17, "O73–Hf146": 3.48, "Hf168–O239": 2.88, "Hf168–O255": 3.23, "Hf177–O232": 2.89}}, {"eV_higher": 0.55, "net_spin_moment_mu_B": 0, "new_bonds_angstrom": {"Zn57–O261": 2.0, "O64–Hf173": 2.22, "O73–Hf164": 2.59, "O73–O261": 1.51, "O89–Hf174": 2.45, "Hf146–O261": 2.24, "Hf168–O261": 2.2}, "broken_bonds_angstrom": {"Zn57–O73": 2.38, "O64–Hf180": 2.95, "O109–Hf147": 3.15}}, {"eV_higher": 0.61, "net_spin_moment_mu_B": 0, "new_bonds_angstrom": {"Hf164–O261": 2.11, "Hf168–O261": 2.08, "O248–O261": 1.45}, "broken_bonds_angstrom": {"O67–Hf145": 3.05, "Hf168–O248": 3.0}}, {"eV_higher": 1.09, "net_spin_moment_mu_B": 0, "new_bonds_angstrom": {"Zn57–O261": 2.01, "O64–Hf173": 2.17, "O89–Hf174": 2.22, "Hf178–O261": 2.12, "O193–O261": 1.44}, "broken_bonds_angstrom": {"Zn57–O193": 2.94, "O64–Hf180": 2.96, "O89–Hf173": 2.89, "O97–Hf178": 3.03, "O109–Hf147": 3.09}}]}}, {"charge": "−1", "formation_energy_eV": {"HSE06": 3.79, "HISS": 4.35, "r²SCAN": 2.46}, "in_HSE06": {"net_spin_moment_mu_B": 1, "atoms": [{"atom": "O261", "bonds_angstrom": {"Zn57": 1.943, "Hf146": 2.057, "Hf168": 2.059}, "bond_angles_degrees": [104.2, 115.9, 129.9], "iao_charge": -0.92}, {"atom": "O73", "bonds_angstrom": {"Hf168": 2.086, "Hf170": 2.122, "Hf177": 2.145}, "bond_angles_degrees": [92.7, 110.8, 142.6], "iao_charge": -0.56, "iao_charge_in_the_clean_stack": -0.92}, {"atom": "O255", "bonds_angstrom": {"Hf170": 2.088, "Hf171": 2.108, "Hf177": 2.126}, "bond_angles_degrees": [94.2, 106.3, 157.0], "iao_charge": -0.61, "iao_charge_in_the_clean_stack": -0.76}, {"atom": "Zn57", "bonds_angstrom": {"O85": 1.935, "O261": 1.943, "O237": 2.019, "O193": 2.19}, "bond_angles_degrees": [80.1, 88.7, 94.9, 103.5, 155.0, 159.2], "iao_charge": 1.52, "iao_charge_in_the_clean_stack": 1.52}, {"atom": "Hf146", "bonds_angstrom": {"O261": 2.057, "O64": 2.07, "O84": 2.108, "O229": 2.11, "O198": 2.115, "O239": 2.132}, "iao_charge": 1.54, "iao_charge_in_the_clean_stack": 1.57}, {"atom": "Hf168", "bonds_angstrom": {"O239": 2.043, "O120": 2.057, "O261": 2.059, "O248": 2.061, "O73": 2.086, "O190": 2.166}, "iao_charge": 1.51, "iao_charge_in_the_clean_stack": 1.54}], "new_bonds_angstrom": {"Zn57–O261": 1.94, "O73–Hf170": 2.12, "O73–Hf177": 2.14, "Hf146–O261": 2.06, "Hf168–O261": 2.06, "Hf171–O255": 2.11}, "broken_bonds_angstrom": {"Zn57–O73": 4.13, "O73–Hf146": 3.63, "Hf168–O255": 3.3}, "largest_move_of_a_host_atom_angstrom": {"within 5 Å": 3.09, "beyond": 0.3}, "hirshfeld_spins": {"O73": 0.48, "O255": 0.38, "O239": 0.1}, "hyperfine_couplings_MHz": [{"atom": "O73", "isotope": "O-17", "isotropic": -40.1, "principal_values": [-219.8, 49.3, 50.1]}, {"atom": "O255", "isotope": "O-17", "isotropic": -52.3, "principal_values": [-190.9, 16.7, 17.2]}, {"atom": "O239", "isotope": "O-17", "isotropic": -22.3, "principal_values": [-58.8, -4.2, -3.9]}, {"atom": "O214", "isotope": "O-17", "isotropic": -6.7, "principal_values": [-17.0, -1.6, -1.5]}], "localised_orbitals": [{"eV": 3.72, "spin": "down", "filling": 0.0, "share_on_the_near_atoms": 0.54, "largest_shares": {"O73": 0.43, "O255": 0.34, "O239": 0.09}}], "included_correction_for_periodic_images_eV": 0.04, "near_atoms_angstrom": {"O261": [-0.05, -0.09, 0.01], "Zn57": [0.95, -0.45, -1.62], "Hf168": [1.07, 0.45, 1.65], "Hf146": [-1.84, 0.88, 0.27], "O239": [-0.68, 1.46, 1.96], "O85": [-0.38, 0.32, -2.8], "O248": [0.22, -1.17, 2.61], "O193": [2.09, -1.97, -0.53], "O198": [-2.54, -0.77, 1.4], "O190": [2.96, 0.24, 0.61], "O117": [-0.67, -2.94, -0.54], "O73": [1.25, 2.49, 1.27], "Hf164": [-1.16, -2.35, 1.65], "O72": [1.01, 2.75, -1.52], "O84": [-3.09, 0.01, -1.18], "O229": [-1.8, 2.66, -0.87], "O237": [2.61, -0.52, -2.77], "O64": [-3.06, 1.85, 1.64], "O120": [2.15, 0.51, 3.4], "Hf170": [2.04, 3.88, -0.12], "O255": [3.27, 2.88, 1.24], "Hf171": [4.54, 1.65, 0.1], "Hf177": [2.15, 3.5, 2.94]}}, "change of HSE06's formation energy in a cell of twice the area, eV": -0.05, "higher_forms_without_the_electronic_search": {"r²SCAN": [{"eV_higher": 0.5, "net_spin_moment_mu_B": 1, "new_bonds_angstrom": {"O64–Hf173": 2.11, "O89–Hf174": 2.36, "Hf146–O261": 2.1, "Hf164–O261": 2.17, "Hf168–O261": 2.2}, "broken_bonds_angstrom": {"O64–Hf180": 2.92, "O89–Hf173": 3.0, "O109–Hf147": 3.17}}, {"eV_higher": 0.53, "net_spin_moment_mu_B": 1, "new_bonds_angstrom": {"Zn57–O261": 2.02, "O64–Hf173": 2.12, "O73–Hf170": 2.21, "O89–Hf174": 2.52, "O136–Hf147": 2.7, "Hf146–O261": 2.1, "Hf164–O261": 2.45, "Hf168–O261": 2.15, "Hf171–O255": 2.31}, "broken_bonds_angstrom": {"Zn57–O73": 3.35, "O64–Hf180": 3.04, "O109–Hf147": 3.03, "O140–Hf179": 2.89, "Hf154–O217": 2.93}}]}}, {"charge": "−2", "formation_energy_eV": {"HSE06": 5.82, "HISS": 6.82, "r²SCAN": 3.75}, "in_HSE06": {"net_spin_moment_mu_B": 0, "atoms": [{"atom": "O261", "bonds_angstrom": {"Zn57": 1.962, "Hf146": 2.11, "Hf168": 2.112, "Hf164": 2.628}, "bond_angles_degrees": [93.2, 93.4, 103.5, 112.1, 121.2, 127.2], "iao_charge": -0.95}, {"atom": "Zn57", "bonds_angstrom": {"O85": 1.945, "O261": 1.962, "O237": 2.046, "O193": 2.207}, "bond_angles_degrees": [80.5, 88.4, 97.7, 100.7, 153.5, 160.6], "iao_charge": 1.52, "iao_charge_in_the_clean_stack": 1.52}, {"atom": "O73", "bonds_angstrom": {"Hf177": 2.025, "Hf168": 2.034, "Hf170": 2.045}, "bond_angles_degrees": [98.6, 120.3, 140.1], "iao_charge": -0.73, "iao_charge_in_the_clean_stack": -0.92}, {"atom": "Hf146", "bonds_angstrom": {"O64": 2.074, "O239": 2.089, "O198": 2.104, "O261": 2.11, "O229": 2.124, "O84": 2.142}, "iao_charge": 1.56, "iao_charge_in_the_clean_stack": 1.57}, {"atom": "Hf164", "bonds_angstrom": {"O248": 1.98, "O221": 1.983, "O88": 2.076, "O198": 2.109, "O117": 2.193, "O261": 2.628}, "iao_charge": 1.58, "iao_charge_in_the_clean_stack": 1.61}, {"atom": "O201", "bonds_angstrom": {"Hf174": 1.989, "Hf167": 2.11, "Hf173": 2.287}, "bond_angles_degrees": [92.3, 98.2, 154.9], "iao_charge": -0.78, "iao_charge_in_the_clean_stack": -0.8}, {"atom": "Hf166", "bonds_angstrom": {"O92": 1.995, "O202": 2.039, "O219": 2.053, "O126": 2.112, "O247": 2.163, "O194": 2.347}, "iao_charge": 1.56, "iao_charge_in_the_clean_stack": 1.56}, {"atom": "O221", "bonds_angstrom": {"Hf164": 1.983, "Hf167": 2.084, "Hf176": 2.499}, "bond_angles_degrees": [99.3, 125.7, 133.3], "iao_charge": -0.78, "iao_charge_in_the_clean_stack": -0.77}], "new_bonds_angstrom": {"Zn57–O261": 1.96, "O73–Hf170": 2.05, "O73–Hf177": 2.02, "Hf146–O261": 2.11, "Hf158–O232": 2.29, "Hf164–O261": 2.63, "Hf168–O261": 2.11, "Hf171–O255": 2.18, "Hf172–O255": 2.13, "Hf173–O201": 2.29, "Hf178–O242": 2.26, "Hf178–O252": 2.77}, "broken_bonds_angstrom": {"Zn57–O73": 4.27, "O73–Hf146": 4.1, "Hf164–O201": 3.29, "Hf166–O221": 3.2, "Hf168–O255": 4.27}, "largest_move_of_a_host_atom_angstrom": {"within 5 Å": 3.39, "beyond": 2.25}, "included_correction_for_periodic_images_eV": 0.16, "near_atoms_angstrom": {"O261": [-0.06, -0.16, 0.11], "Zn57": [0.92, -0.49, -1.56], "Hf146": [-1.84, 0.96, 0.34], "Hf168": [1.19, 0.56, 1.65], "O239": [-0.53, 1.68, 1.81], "O85": [-0.36, 0.3, -2.78], "Hf164": [-0.96, -2.16, 1.56], "O248": [0.27, -1.04, 2.64], "O193": [2.12, -2.0, -0.48], "O198": [-2.52, -0.76, 1.35], "O117": [-0.73, -2.98, -0.45], "O190": [3.03, 0.27, 0.61], "O72": [0.95, 2.71, -1.45], "O84": [-3.07, 0.07, -1.17], "O73": [1.83, 2.47, 1.38], "O229": [-1.85, 2.73, -0.82], "O237": [2.61, -0.48, -2.72], "O88": [0.58, -3.55, 1.54], "O64": [-3.0, 1.73, 1.87], "Hf170": [1.99, 3.88, -0.09], "Hf174": [-2.25, -3.95, -1.2], "O221": [-1.98, -3.22, 2.89], "Hf177": [2.2, 3.66, 2.98], "O202": [0.82, -3.36, 4.11], "Hf173": [-3.36, 4.23, -0.06], "O201": [-2.92, -4.61, 0.56], "Hf167": [-2.75, -5.13, 2.59], "O92": [-1.07, 5.16, 3.61], "Hf176": [-3.22, -2.62, 4.98], "O126": [-1.3, -3.03, 5.7], "Hf166": [-0.27, -4.77, 5.1], "O194": [1.72, 5.21, 4.38], "O247": [-1.69, 5.21, 6.37], "O219": [0.75, -5.18, 6.83]}}, "higher_forms_without_the_electronic_search": {"r²SCAN": [{"eV_higher": 0.06, "net_spin_moment_mu_B": 0, "new_bonds_angstrom": {"Zn57–O261": 1.93, "O73–Hf170": 2.05, "O73–Hf177": 2.03, "Hf146–O261": 2.07, "Hf158–O232": 2.31, "Hf168–O261": 2.07, "Hf171–O255": 2.18, "Hf172–O255": 2.14, "Hf178–O242": 2.33}, "broken_bonds_angstrom": {"Zn57–O73": 4.29, "O67–Hf145": 3.05, "O73–Hf146": 4.1, "Hf168–O255": 4.33}}, {"eV_higher": 0.09, "net_spin_moment_mu_B": 0, "new_bonds_angstrom": {"Zn57–O261": 1.92, "O64–Hf173": 2.18, "O73–Hf170": 2.09, "O73–Hf177": 2.08, "O137–Hf174": 2.21, "Hf146–O261": 2.04, "Hf158–O232": 2.59, "Hf168–O261": 2.04, "Hf171–O255": 2.03, "Hf178–O242": 2.11}, "broken_bonds_angstrom": {"Zn57–O73": 4.37, "O64–Hf180": 2.94, "O73–Hf146": 3.66, "O89–Hf173": 3.13, "O137–Hf170": 3.01, "Hf154–O217": 2.84, "Hf168–O255": 3.6, "Hf172–O242": 3.48}}, {"eV_higher": 0.89, "net_spin_moment_mu_B": 0, "new_bonds_angstrom": {"Zn57–O261": 2.03, "O64–Hf173": 2.1, "O73–Hf170": 2.03, "O89–Hf174": 2.47, "O136–Hf147": 2.62, "Hf146–O261": 2.1, "Hf164–O261": 2.38, "Hf168–O261": 2.16, "Hf171–O255": 2.2}, "broken_bonds_angstrom": {"Zn57–O73": 3.17, "O64–Hf180": 3.06, "O109–Hf147": 3.1, "O140–Hf179": 2.92, "Hf154–O217": 3.02, "Hf171–O182": 2.89}}]}}], "to_add_to_HSE06's_formation_energies_eV": {"with O from amorphous HfO₂ that is in equilibrium with the element Hf": 5.2}, "agreement_of_the_functionals": {"formation_energies_of_one_sign": "3 of 5"}, "run_times": ["r²SCAN relaxation in our DFT code, 24 runs (260 to 261 atoms): 148 to 2,881 s each on 16 vCPUs (AMD EPYC, AMD EPYC 9755, Intel Xeon, Intel Xeon 6975P-C).", "search of the defect's forms with the learned potential PET-MAD, 2 runs (261 atoms): 690 to 805 s each on 16 vCPUs (AMD EPYC).", "r²SCAN single point with a search for lower states in our DFT code, 6 runs (260 to 261 atoms): 180 to 1,325 s each on 32 vCPUs (AMD EPYC).", "r²SCAN rough single points on the proposed forms in our DFT code, 6 runs (261 atoms): 165 to 597 s each on 16 vCPUs (AMD EPYC, Intel Xeon).", "relaxations with a learned potential, and not DFT, 10 runs (261 atoms): 10 to 21 s each on one shared H100.", "r²SCAN relaxation in our DFT code, 18 runs (260 to 261 atoms): 15 to 50 s each on one H100.", "r²SCAN single point with a search for lower states in our DFT code (261 atoms): 18 s on one H100.", "HSE06 relaxation in our DFT code (260 atoms): 405 s on 32 vCPUs (AMD EPYC).", "HSE06 single point with a search for lower states in our DFT code (260 atoms): 1,134 s on 32 vCPUs (AMD EPYC).", "HSE06 relaxation in our DFT code, 13 runs (261 to 521 atoms): 25 to 218 s each on one H100.", "HSE06 single point with a search for lower states in our DFT code, 7 runs (261 atoms): 60 to 288 s each on one H100.", "HISS single point with a search for lower states in our DFT code, 5 runs (261 atoms): 80 to 87 s each on one H100.", "HISS single point with a search for lower states in our DFT code (260 atoms): 1,857 s on 32 vCPUs (Intel Xeon).", "TASK single point with a search for lower states in our DFT code, 5 runs (261 atoms): 19 to 30 s each on one H100.", "TASK single point with a search for lower states in our DFT code (260 atoms): 219 s on 32 vCPUs (AMD EPYC).", "HSE06 relaxation in our DFT code (520 atoms): 54 s on one H200."]}